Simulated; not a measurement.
{"material": "amorphous Si₀.₉Ta₀.₁O₁.₇₆N₀.₂ on 4H-SiC", "family": "amorphous insulators on GaN and silicon carbide", "design": {"channel": "4H-SiC", "host": "Si", "guest": "Ta", "share": 0.1, "nitrogen": 0.1}, "what": "one cell of amorphous Si₀.₉Ta₀.₁O₁.₇₆N₀.₂", "formula": "Ta4N8O68Si35", "method": "Quenched from the melt with the learned potential PET-MAD, which also gave the vibrations, and relaxed with its cell in r²SCAN (our DFT code). The gap with vibrations is from one snapshot, so its difference from the gap at rest is noisy. A gap is at Γ. It passes over one filled level for every 20 anions, and up to as many empty ones that are spread over fewer than ten atoms. The optical permittivity is from r²SCAN in VASP.", "check_against_measurements": {"summary": "Barriers for holes were compared with 18 photoemission values from three groups, mostly of simple oxides on GaN. A change of insulator within one group's values was 0.63 eV off, against 1.03 eV for predicting no change, but among the metal oxides alone it was hardly better than predicting no change. Barriers for electrons failed the same check (1.6 eV off, no better than no change), and oxynitrides, the interface's own dipole and the other properties are unchecked.", "properties": {"barrier for holes": {"bar": "missed, with an error in a change of 0.63 eV, where 0.5 was allowed and predicting no change gives 1.03", "least_change_taken_as_resolved": "0.65 eV"}}, "failed": {"barrier for electrons": "an error in a change of 1.63 eV, against a bar of 0.50 and 1.60 for predicting no change"}}, "known_limit": "Against 12 measured cases on GaN and SiC, ten of this method's conduction edges were within about 0.8 eV, as often high as low. MgO's was about 3 eV too low, and that of an oxide of Al and Ti 1.5 eV too high. So a change in the barrier for electrons between insulators was no better than predicting none.", "caveats": ["By our own rule, a cell is partly crystallised if its cations' strongest Bragg peak is over half a perfect crystal's. Glassy ones have 0.15 to 0.4 of it, and some lie between.", "The hybrid's gaps of these glasses can miss those of real films by about 2 eV either way. Silica's is 9.9 eV against a measured 8.9 (Afanas'ev and Stesmans, 2000), and MgO's barriers on GaN are 2.3 eV for holes and 0.1 for electrons, against a measured 1.2 and 2.8 (Supardan and colleagues, 2019)."], "quench_ps": 13.8, "partly_crystallised": false, "density_g_cm3": 2.825, "optical_permittivity_zz": 2.387, "gap_ev": {"r2scan": 4.82, "hse06": 5.906, "dielectric_dependent_pbe0": 8.293, "dielectric_dependent_pbe0_with_vibrations": 8.017}, "cations": {"Si": {"anions_around": 4.0, "median_bond_angstrom": 1.632}, "Ta": {"anions_around": 5.0, "median_bond_angstrom": 1.933}}, "largest_force_left_ev_angstrom": 0.037, "structure_from_learned_potential": {"lattice_angstrom": [[11.938, 0.0, 0.0], [0.0, 11.938, 0.0], [0.0, 0.0, 11.938]], "sites_fractional": [["O", 0.0524, 0.5861, 0.3208], ["O", 0.1659, 0.0682, 0.1819], ["O", 0.5117, 0.6475, 0.7696], ["O", 0.3684, 0.3268, 0.4543], ["Si", 0.0468, 0.4617, 0.3719], ["O", 0.4774, 0.2772, 0.6451], ["O", 0.5628, 0.4337, 0.4064], ["Si", 0.9252, 0.0801, 0.3649], ["Si", 0.7471, 0.2287, 0.906], ["Si", 0.5785, 0.999, 0.4005], ["N", 0.2419, 0.2854, 0.6272], ["Si", 0.5492, 0.7348, 0.8688], ["Si", 0.1924, 0.8869, 0.6808], ["O", 0.497, 0.4279, 0.8282], ["Si", 0.8035, 0.4357, 0.4532], ["O", 0.9348, 0.4672, 0.4464], ["Si", 0.7227, 0.6605, 0.4278], ["Ta", 0.6039, 0.6024, 0.1119], ["Si", 0.0071, 0.508, 0.9103], ["Si", 0.9981, 0.8191, 0.532], ["O", 0.7398, 0.7876, 0.466], ["O", 0.4555, 0.8218, 0.8924], ["O", 0.6502, 0.226, 0.8043], ["O", 0.8423, 0.9721, 0.351], ["Si", 0.0412, 0.7165, 0.7392], ["Si", 0.2538, 0.4656, 0.9434], ["O", 0.3524, 0.1225, 0.2894], ["O", 0.99, 0.7773, 0.4009], ["O", 0.8214, 0.6455, 0.3321], ["N", 0.2807, 0.9296, 0.9717], ["O", 0.3378, 0.4334, 0.0477], ["Si", 0.8992, 0.2464, 0.5661], ["O", 0.8694, 0.3331, 0.1218], ["O", 0.0236, 0.2976, 0.5521], ["O", 0.0486, 0.9415, 0.9522], ["O", 0.9559, 0.7036, 0.1777], ["Si", 0.3504, 0.3456, 0.154], ["Si", 0.1738, 0.9883, 0.9141], ["N", 0.9009, 0.5355, 0.0085], ["O", 0.3687, 0.1154, 0.5447], ["O", 0.5989, 0.9263, 0.2871], ["O", 0.505, 0.0234, 0.9402], ["O", 0.1717, 0.7611, 0.7349], ["O", 0.459, 0.893, 0.1053], ["Si", 0.9669, 0.2582, 0.8092], ["O", 0.1065, 0.89, 0.5734], ["O", 0.2648, 0.9617, 0.4219], ["O", 0.6732, 0.7773, 0.8869], ["N", 0.1675, 0.4295, 0.4459], ["N", 0.4805, 0.2983, 0.2094], ["O", 0.1693, 0.9823, 0.7745], ["Ta", 0.4949, 0.2708, 0.8066], ["Si", 0.5549, 0.1253, 0.014], ["O", 0.8803, 0.1955, 0.8962], ["O", 0.5577, 0.1284, 0.3579], ["O", 0.7552, 0.3884, 0.3332], ["O", 0.5861, 0.656, 0.4063], ["O", 0.0508, 0.032, 0.3708], ["O", 0.2358, 0.3724, 0.8487], ["O", 0.4939, 0.2371, 0.9647], ["Si", 0.8803, 0.6684, 0.07], ["Si", 0.4755, 0.16, 0.2519], ["O", 0.6892, 0.1498, 0.0011], ["Si", 0.1705, 0.164, 0.0855], ["O", 0.3169, 0.9097, 0.6277], ["O", 0.9182, 0.1714, 0.2639], ["O", 0.026, 0.367, 0.277], ["O", 0.748, 0.6649, 0.1032], ["O", 0.0215, 0.6054, 0.8145], ["N", 0.5198, 0.532, 0.2319], ["O", 0.0614, 0.2423, 0.1036], ["O", 0.1766, 0.2064, 0.423], ["O", 0.8939, 0.2272, 0.6986], ["Si", 0.5771, 0.8715, 0.1655], ["Si", 0.3697, 0.2492, 0.5674], ["Si", 0.8072, 0.4251, 0.0452], ["Si", 0.941, 0.8795, 0.9044], ["O", 0.9786, 0.39, 0.848], ["O", 0.3737, 0.5472, 0.4125], ["Si", 0.458, 0.5529, 0.8531], ["Si", 0.2248, 0.2625, 0.7686], ["O", 0.9688, 0.8211, 0.786], ["Si", 0.7534, 0.854, 0.9707], ["O", 0.7438, 0.5487, 0.5033], ["Si", 0.7901, 0.9138, 0.4645], ["O", 0.8202, 0.9508, 0.8988], ["O", 0.1671, 0.1193, 0.9594], ["O", 0.5691, 0.7376, 0.1855], ["Si", 0.5046, 0.5525, 0.3749], ["Ta", 0.6113, 0.3939, 0.2548], ["O", 0.7984, 0.3331, 0.5409], ["Si", 0.1516, 0.3043, 0.5174], ["O", 0.7552, 0.3624, 0.9358], ["N", 0.8777, 0.7817, 0.9877], ["O", 0.2818, 0.2389, 0.1082], ["O", 0.9968, 0.7053, 0.61], ["O", 0.5301, 0.6173, 0.9623], ["O", 0.2914, 0.4078, 0.2593], ["O", 0.0953, 0.2191, 0.7847], ["Si", 0.4143, 0.9233, 0.9786], ["O", 0.1285, 0.506, 0.977], ["O", 0.3449, 0.2012, 0.8001], ["O", 0.3278, 0.5638, 0.8804], ["Si", 0.3014, 0.4304, 0.3931], ["Si", 0.9679, 0.2775, 0.1943], ["Si", 0.954, 0.6799, 0.3116], ["O", 0.4761, 0.9435, 0.4697], ["O", 0.8923, 0.9033, 0.5532], ["O", 0.8896, 0.1405, 0.4828], ["Ta", 0.2016, 0.0776, 0.3368], ["O", 0.5297, 0.0975, 0.1439], ["N", 0.6858, 0.4575, 0.1171], ["O", 0.6826, 0.9936, 0.4874], ["O", 0.6808, 0.8958, 0.0773], ["Si", 0.3577, 0.9821, 0.5203]]}, "structure_after_r2scan": {"lattice_angstrom": [[11.759, -0.217, -0.144], [-0.217, 12.216, -0.186], [-0.144, -0.186, 11.902]], "sites_fractional": [["O", 0.0568, 0.5824, 0.3231], ["O", 0.1581, 0.0738, 0.1805], ["O", 0.5067, 0.6382, 0.7715], ["O", 0.3716, 0.3297, 0.4611], ["Si", 0.05, 0.4627, 0.3766], ["O", 0.4796, 0.279, 0.6494], ["O", 0.5686, 0.4365, 0.4077], ["Si", 0.9163, 0.0874, 0.3561], ["Si", 0.7454, 0.2266, 0.9063], ["Si", 0.5792, 0.003, 0.4003], ["N", 0.2406, 0.2866, 0.6294], ["Si", 0.5435, 0.7288, 0.8716], ["Si", 0.1958, 0.8891, 0.6815], ["O", 0.498, 0.4227, 0.838], ["Si", 0.8078, 0.4436, 0.4584], ["O", 0.9423, 0.4727, 0.4564], ["Si", 0.7307, 0.6609, 0.4279], ["Ta", 0.6046, 0.6018, 0.115], ["Si", 0.0048, 0.5091, 0.9022], ["Si", 0.9981, 0.8197, 0.5292], ["O", 0.7477, 0.7894, 0.4547], ["O", 0.4512, 0.8145, 0.8931], ["O", 0.6456, 0.2165, 0.8044], ["O", 0.8367, 0.9749, 0.3431], ["Si", 0.0399, 0.7169, 0.7367], ["Si", 0.2521, 0.4599, 0.9484], ["O", 0.3525, 0.1275, 0.2914], ["O", 0.9949, 0.7755, 0.3977], ["O", 0.8253, 0.6383, 0.3302], ["N", 0.2833, 0.9356, 0.9724], ["O", 0.3366, 0.4328, 0.0554], ["Si", 0.8908, 0.2513, 0.5607], ["O", 0.8698, 0.34, 0.1191], ["O", 0.02, 0.2986, 0.551], ["O", 0.0518, 0.9402, 0.954], ["O", 0.9638, 0.6953, 0.1769], ["Si", 0.3525, 0.3447, 0.1581], ["Si", 0.1759, 0.9905, 0.9146], ["N", 0.8983, 0.5363, 0.0004], ["O", 0.3634, 0.1203, 0.5438], ["O", 0.5977, 0.9278, 0.2881], ["O", 0.5119, 0.0158, 0.941], ["O", 0.1724, 0.7659, 0.733], ["O", 0.4619, 0.8884, 0.1041], ["Si", 0.9617, 0.2595, 0.8024], ["O", 0.1102, 0.8895, 0.5721], ["O", 0.257, 0.9674, 0.4183], ["O", 0.6708, 0.7719, 0.8898], ["N", 0.1708, 0.4295, 0.4515], ["N", 0.484, 0.2979, 0.2119], ["O", 0.1698, 0.9831, 0.7747], ["Ta", 0.4932, 0.2678, 0.8104], ["Si", 0.556, 0.1224, 0.0149], ["O", 0.8789, 0.1983, 0.8918], ["O", 0.5631, 0.1289, 0.3585], ["O", 0.7621, 0.3958, 0.334], ["O", 0.5917, 0.6544, 0.4112], ["O", 0.0432, 0.0442, 0.3685], ["O", 0.2351, 0.3607, 0.8587], ["O", 0.4935, 0.2288, 0.9662], ["Si", 0.8833, 0.6665, 0.0667], ["Si", 0.478, 0.1623, 0.2534], ["O", 0.6923, 0.1518, 0.0044], ["Si", 0.1656, 0.1657, 0.0851], ["O", 0.3199, 0.9183, 0.6272], ["O", 0.9086, 0.173, 0.2537], ["O", 0.0225, 0.3652, 0.2833], ["O", 0.7504, 0.6654, 0.1026], ["O", 0.0225, 0.606, 0.8093], ["N", 0.5238, 0.5302, 0.2347], ["O", 0.0588, 0.2442, 0.1033], ["O", 0.1764, 0.2127, 0.4204], ["O", 0.884, 0.2258, 0.6914], ["Si", 0.5797, 0.867, 0.1671], ["Si", 0.3685, 0.2515, 0.5699], ["Si", 0.8057, 0.4271, 0.0426], ["Si", 0.9423, 0.8743, 0.9066], ["O", 0.9756, 0.3914, 0.837], ["O", 0.3792, 0.5443, 0.4189], ["Si", 0.4571, 0.5447, 0.8547], ["Si", 0.2214, 0.2583, 0.7688], ["O", 0.9661, 0.8148, 0.7876], ["Si", 0.7557, 0.8482, 0.9758], ["O", 0.7533, 0.5568, 0.5076], ["Si", 0.7923, 0.9165, 0.4576], ["O", 0.8219, 0.9422, 0.9037], ["O", 0.1648, 0.1196, 0.9582], ["O", 0.5704, 0.7364, 0.1866], ["Si", 0.5092, 0.55, 0.3778], ["Ta", 0.6167, 0.3984, 0.2541], ["O", 0.7959, 0.342, 0.5413], ["Si", 0.1495, 0.3062, 0.5178], ["O", 0.7519, 0.3587, 0.9335], ["N", 0.881, 0.7796, 0.991], ["O", 0.2814, 0.2389, 0.1089], ["O", 0.9907, 0.7095, 0.6061], ["O", 0.5268, 0.616, 0.9652], ["O", 0.2942, 0.4025, 0.2653], ["O", 0.0887, 0.2166, 0.7808], ["Si", 0.4168, 0.9193, 0.9779], ["O", 0.1268, 0.5042, 0.9734], ["O", 0.341, 0.1967, 0.7974], ["O", 0.3255, 0.5528, 0.8808], ["Si", 0.3051, 0.428, 0.3996], ["Si", 0.964, 0.2792, 0.1919], ["Si", 0.9603, 0.674, 0.3101], ["O", 0.4723, 0.9539, 0.4675], ["O", 0.8986, 0.9087, 0.5456], ["O", 0.8753, 0.1503, 0.4707], ["Ta", 0.1984, 0.0828, 0.3363], ["O", 0.528, 0.0997, 0.1442], ["N", 0.685, 0.4604, 0.114], ["O", 0.6852, 0.9907, 0.4886], ["O", 0.6868, 0.8909, 0.0835], ["Si", 0.3536, 0.9887, 0.5185]]}, "run_times": ["r²SCAN and HSE06 on the channel's crystal in our DFT code (8 atoms): 8 s on 16 vCPUs (Intel Xeon).", "melt, quench and vibrations of the glass with PET-MAD, 6 runs (115 atoms): 2,370 to 4,252 s each on 4 vCPUs (AMD EPYC).", "r²SCAN relaxation of the glass in our DFT code, 6 runs (115 atoms): 132 to 365 s each on 16 vCPUs (AMD EPYC, Intel Xeon).", "levels of the glass in our DFT code, once with HSE06 and twice with dielectric-dependent PBE0, 6 runs (115 atoms): 312 to 806 s each on 16 vCPUs (AMD EPYC, Intel Xeon).", "melt and quench of the insulator on the channel with PET-MAD, 10 runs (289 atoms): 1,207 to 1,641 s each on 16 vCPUs (AMD EPYC, Intel Xeon).", "r²SCAN relaxation of the stack in our DFT code, 10 runs (385 atoms): 187 to 499 s each on 16 vCPUs (AMD EPYC, Intel Xeon)."]}